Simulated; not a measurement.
{"formula": "Tl3CuNb2Se12", "space_group": "P2_1/c", "property": "relaxed structure and ground state", "method": {"name": "r²SCAN+rVV10", "program": "dft", "spin_orbit_shift_from": {"band gap": "r²SCAN+rVV10+SOC", "formation energy": "r²SCAN+rVV10+SOC"}, "in_general": "The crystal is relaxed with density functional theory in a plane-wave PAW code, using r²SCAN+rVV10, with spin. That is r²SCAN, a meta-GGA functional, with the nonlocal rVV10 term for dispersion forces. DFT starts from a learned potential's guess (PET-MAD or PET-OMat) where that lies near the starting structure, and from the starting structure too where the guess goes far. A few collinear magnetic orders are tried wherever a moment survives, and the relaxation keeps the starting symmetry unless such an order lowers it. All this is at 0 K, for perfectly ordered crystals, without zero-point energy, spin–orbit coupling or a Hubbard U."}, "values": {"volume_Å3_per_atom": 26.42, "density_g_per_cm3": 6.32, "formation_energy_eV_per_atom": -0.528, "cohesive_energy_eV_per_atom": 3.7, "band_gap_eV": 1.16, "least_direct_gap_eV": 1.18, "formation_energy_with_spin_orbit_eV_per_atom": -0.503, "band_gap_with_spin_orbit_eV": 1.13, "magnetic_order": "none"}, "structure": {"cell": {"a": 9.583, "b": 13.257, "c": 16.919, "beta": 117.73}, "sites": [["Tl", "4e", 0.1108, 0.0908, 0.2341], ["Tl", "4e", 0.2436, 0.5778, 0.9962], ["Tl", "4e", 0.3287, 0.1175, 0.8513], ["Cu", "4e", 0.1073, 0.188, 0.4279], ["Nb", "4e", 0.216, 0.7251, 0.2212], ["Nb", "4e", 0.4083, 0.2235, 0.5839], ["Se", "4e", 0.0032, 0.6407, 0.6309], ["Se", "4e", 0.0007, 0.1116, 0.0167], ["Se", "4e", 0.0615, 0.7059, 0.7992], ["Se", "4e", 0.0824, 0.564, 0.1585], ["Se", "4e", 0.1276, 0.2285, 0.573], ["Se", "4e", 0.3325, 0.7209, 0.6189], ["Se", "4e", 0.3512, 0.6587, 0.3947], ["Se", "4e", 0.3626, 0.6019, 0.8239], ["Se", "4e", 0.3606, 0.158, 0.4379], ["Se", "4e", 0.394, 0.0834, 0.0632], ["Se", "4e", 0.3895, 0.0662, 0.6698], ["Se", "4e", 0.4964, 0.6784, 0.2456]], "relaxed_in": "r²SCAN+rVV10", "starting_structure": "a measured one from the Crystallography Open Database", "before_relaxation": {"space_group": "P2_1/c", "cell": {"a": 9.575, "b": 13.172, "c": 16.83, "beta": 117.73}, "sites": [["Tl", "4e", 0.1076, 0.0904, 0.2336], ["Tl", "4e", 0.2391, 0.5797, 0.9969], ["Tl", "4e", 0.3253, 0.1179, 0.85], ["Cu", "4e", 0.1068, 0.1846, 0.4272], ["Nb", "4e", 0.2169, 0.7251, 0.2229], ["Nb", "4e", 0.4102, 0.222, 0.5837], ["Se", "4e", 0.0029, 0.6411, 0.6298], ["Se", "4e", 0.0041, 0.1147, 0.0177], ["Se", "4e", 0.0619, 0.7072, 0.8011], ["Se", "4e", 0.0881, 0.562, 0.1612], ["Se", "4e", 0.1307, 0.2258, 0.575], ["Se", "4e", 0.3333, 0.7203, 0.6204], ["Se", "4e", 0.3531, 0.6585, 0.3968], ["Se", "4e", 0.3597, 0.6012, 0.8231], ["Se", "4e", 0.3629, 0.1553, 0.4382], ["Se", "4e", 0.3916, 0.0844, 0.0617], ["Se", "4e", 0.3942, 0.0644, 0.6711], ["Se", "4e", 0.4973, 0.6792, 0.247]]}}, "measured": ["Measured at 175 K: a = 9.575 Å, b = 13.172 Å, c = 16.830 Å and β = 117.73° (McGuire et al., Chemistry of Materials, 2005; COD 4000525). The relaxed volume is 1.3% larger. In the measured cell, the relaxed fractional coordinates put every atom within 0.06 Å of its measured place."], "notes_on_the_results": {"notes": ["Relaxed Tl₃CuNb₂Se₁₂: space group P2_1/c, 72 atoms in the primitive cell, 26.42 Å³ per atom, 6.32 g/cm³", "Neighbours: Tl1 has 6 Se at 3.07 to 3.44 Å [2 more Se at 3.69 to 3.80 Å]. Tl2 has 9 Se at 3.23 to 3.76 Å and 1 Cu at 3.75 Å [1 more Se at 3.99 Å]. Tl3 has 11 Se at 3.27 to 3.99 Å and 1 Cu at 3.92 Å [1 more Se at 4.43 Å]. Cu has 4 Se at 2.38 to 2.51 Å and 2 Nb at 2.90 and 2.99 Å [CuSe₄ tetrahedron, angles 91 to 117°]. Nb1 and Nb2 have 7 Se at 2.45 to 2.90 Å and 1 Cu at 2.90 to 2.99 Å [distorted NbSe₇ pentagonal bipyramid]. Se1 has 1 Cu at 2.51 Å, 2 Se at 2.51 and 2.77 Å, 1 Nb at 2.60 Å and 2 Tl at 3.35 and 3.44 Å. Se2 has 3 Se (1 at 2.41, 1 at 2.51 and 1 at 3.01 Å, the nearest two 92° apart) and 1 Tl at 3.33 Å. Se3 has 1 Nb at 2.57 Å, 3 Se (1 at 2.77, 1 at 3.05 and 1 at 3.06 Å) and 3 Tl (1 at 3.07, 1 at 3.41 and 1 at 3.60 Å). Se4 has 1 Cu at 2.38 Å, 1 Nb at 2.46 Å (Cu–Se–Nb 76°) and 4 Tl (1 at 3.16 and 3 at 3.54 to 3.85 Å). Se5 has 1 Se at 2.41 Å, 1 Cu at 2.43 Å, 1 Nb at 2.61 Å and 2 Tl at 3.69 and 3.76 Å. Se6, Se10 and Se11 have 1 Se at 2.37 to 2.42 Å, 1 Nb at 2.56 to 2.60 Å (Se–Se–Nb 62 to 64°) and 2 Tl at 3.23 to 3.56 Å. Se7 has 2 Se at 2.42 and 3.06 Å, 2 Nb at 2.67 and 2.75 Å and 1 Tl at 3.72 Å. Se8 has 2 Se at 2.37 and 3.05 Å, 2 Nb at 2.58 and 2.83 Å and 2 Tl at 3.35 and 3.60 Å. Se9 has 1 Cu at 2.39 Å, 1 Nb at 2.45 Å (Cu–Se–Nb 74°) and 4 Tl at 3.27 to 3.61 Å. Se12 has 1 Se at 2.39 Å, 2 Nb at 2.60 and 2.90 Å and 3 Tl (1 at 3.80, 1 at 3.92 and 1 at 3.99 Å). The shortest Tl–Cu distance is 3.54 Å, Nb–Nb 3.64 Å and Tl–Nb 3.97 Å.", "DFT ends in this structure both from the starting structure and from a learned potential's guess.", "Formation energy: −0.528 eV per atom, from hcp Tl (space group P6_3/mmc), fcc Cu (space group Fm-3m), bcc Nb (space group Im-3m) and trigonal Se (space group P3_121).", "Magnetism: no moments survive from a start with parallel spins.", "Band gap (r²SCAN+rVV10): 1.16 eV, indirect, from a point near k = (0, 0.33, 0) to a point near k = (0.5, 0.45, 0). The least direct gap is 1.18 eV, at Γ. Here k is in the reciprocal axes of the conventional cell.", "Band gap in r²SCAN+rVV10, with spin–orbit coupling: 1.13 eV, against 1.16 eV without it. With it the least direct gap is 1.15 eV.", "In r²SCAN+rVV10 the coupling raises the formation energy by 0.025 eV per atom, to −0.503."]}, "run_times": {"this_calculation": ["The learned potential PET-MAD, first guess at the structure, which DFT may not use (72 atoms): 20 s on 4 vCPUs (Intel Xeon).", "r²SCAN+rVV10 single point, 3 runs (72 atoms): from 23 s (4 k-points) to 75 s (6 k-points, spin-polarised) on 16 vCPUs (AMD EPYC), summing to 2.6 min.", "r²SCAN+rVV10 relaxation, 3 runs (72 atoms): from 1.9 min (4 k-points, 8 steps) to 2.8 min (24 k-points, 2 steps) on 16 vCPUs (AMD EPYC), summing to 6.7 min.", "r²SCAN+rVV10 single point with band energies, 3 runs (72 atoms, 6 k-points): from 2.3 min (bands at 27 k-points) to 4.3 min (bands at 47 k-points) on 16 vCPUs (AMD EPYC), summing to 9.9 min.", "r²SCAN+rVV10+SOC single point with band energies (72 atoms, 4 k-points, bands at 13 k-points): 5.0 min on 16 vCPUs (AMD EPYC).", "Together these used 6.5 vCPU-hours."]}}